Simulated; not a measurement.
{"formula": "Lu(BH4)3", "space_group": "Fm-3c", "property": "orbital make-up of the electronic states", "method": {"name": "r²SCAN, with Löwdin's projections of the states", "program": "our DFT code", "known_error": "In our tests on 61 crystals, our DFT code and VASP agreed within 0.05 eV on a centre and 1 point on a share nine times in ten, but another choice of orbitals often changes a share by 10 to 60% of itself, and typically moves a centre by 0.1 eV, or by 0.3 for an early metal's d and 0.7 for a metal's p."}, "notes": ["Our DFT code projects the states on free atoms' orbitals, made orthogonal by Löwdin's method, and our own script averages over energy, so counts and shares are approximate.", "A shell's centre is the mean energy of the middle 80% of its filled states, over all its element's atoms, and its marks are the means around their 10% and 90% points. Its count includes its share of the bonds, so a formally empty shell has one too.", "Energies are from the valence-band top, and states are counted down to −12 eV, or −17 for Lu 5d and B 2p. A shell may have gaps between its marks, so its centre is a mean and needn't be a level. Weight in a distant band can pull a mark far out, and the centre too.", "The shares of the highest filled and the lowest empty state are means over any states that are degenerate with them. Those within 0.3 eV can differ, since a flatter band nearby can outweigh that state.", "The rest of the states lies in shells that aren't named, such as most elements' outer s, or in no orbital, as between the atoms. Most metals' empty p shells aren't projected on, so their neighbours' counts and shares take in part of that weight.", "The d shell of Lu is wide enough to take in part of the neighbours' states, so its weight in the filled states can be too high.", "r²SCAN puts Lu's filled 4f levels too high, so their centre is too shallow, and their share of the highest filled states can be too high.", "These states are calculated without spin–orbit coupling, which would split Lu 4f.", "The remaining notes are on the crystal's structure and ground state.", "The gap in r²SCAN is typically 20 to 30% too narrow, by our tests."], "values": {"filled_shells": {"Lu 5d": {"electrons_per_atom": 1.6, "centre_eV": -2.59, "lower_mark_eV": -6.6, "upper_mark_eV": -0.9}, "Lu 4f": {"electrons_per_atom": 14.0, "centre_eV": -2.46, "lower_mark_eV": -2.6, "upper_mark_eV": -2.3}, "B 2p": {"electrons_per_atom": 2.7, "centre_eV": -1.57, "lower_mark_eV": -2.8, "upper_mark_eV": -0.4}, "H 1s": {"electrons_per_atom": 0.9, "centre_eV": -2.69, "lower_mark_eV": -7.0, "upper_mark_eV": -0.5}}, "shares_within_0.3_eV_of_the_valence_band_top_percent": {"H 1s": 49, "B 2p": 45, "Lu 4f": 4, "Lu 5d": 1, "the rest": 1}, "shares_within_0.3_eV_of_the_conduction_band_bottom_percent": {"Lu 5d": 70, "B 2p": 28, "H 1s": 1, "the rest": 1}, "shares_of_the_highest_filled_state_percent": {"H 1s": 49, "B 2p": 46, "Lu 4f": 4, "the rest": 1}, "shares_of_the_lowest_empty_state_percent": {"Lu 5d": 70, "B 2p": 28, "the rest": 1}}, "structure": {"cell": {"a": 10.759}, "sites": [["Lu", "8b", 0, 0, 0], ["B", "24c", 0.25, 0, 0], ["H", "96i", 0, 0.0946, 0.1874]], "relaxed_in": "r²SCAN", "starting_structure": "a calculated one from the Materials Project"}, "ground_state": {"method": "r²SCAN", "program": "our DFT code", "energy_above_hull_meV_per_atom": 0, "magnetic_order": "none"}, "run_times": {"this_property": ["Our DFT code, r²SCAN single point with density of states (32 atoms, 4×4×4 k-mesh, 9×9×9 k-mesh for the density of states): 14 s on 16 vCPUs (Intel Xeon)."]}}